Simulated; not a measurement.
{"formula": "MgPd4Sb", "space_group": "C2/m", "property": "orbital make-up of the electronic states", "method": {"name": "r²SCAN, with Löwdin's projections of the states", "program": "our DFT code", "known_error": "In our tests on 61 crystals, our DFT code and VASP agreed within 0.05 eV on a centre and 1 point on a share nine times in ten, but another choice of orbitals often changes a share by 10 to 60% of itself, and typically moves a centre by 0.1 eV, or by 0.3 for an early metal's d and 0.7 for a metal's p."}, "notes": ["Our DFT code projects the states on free atoms' orbitals, made orthogonal by Löwdin's method, and our own script averages over energy, so counts and shares are approximate.", "A shell's centre is the mean energy of the middle 80% of its filled states, over all its element's atoms, and its marks are the means around their 10% and 90% points. Its count includes its share of the bonds, so a formally empty shell has one too.", "Energies are from the Fermi level, and states are counted down to −12 eV, or −17 for Sb 5s and Sb 5p. A shell may have gaps between its marks, so its centre is a mean and needn't be a level. Weight in a distant band can pull a mark far out, and the centre too.", "Densities of states are of both spins, and are converged to about 5%, except beside narrow peaks and in dips. Those at the Fermi level are averaged over about 0.1 eV, so beside a steep edge they take in its tail.", "The rest of the states lies in shells that aren't named, such as most elements' outer s, or in no orbital, as between the atoms. Most metals' empty p shells aren't projected on, so their neighbours' counts and shares take in part of that weight.", "These states are calculated without spin–orbit coupling, which would split Sb 5p."], "structure": {"cell": {"a": 9.33, "b": 3.705, "c": 5.914, "beta": 108.83}, "sites": [["Mg", "2a", 0, 0, 0], ["Pd", "4i", 0.3346, 0, 0.1685], ["Pd", "4i", 0.3417, 0, 0.6726], ["Sb", "2c", 0, 0, 0.5]], "relaxed_in": "r²SCAN", "starting_structure": "a calculated one from the Alexandria database"}, "values": {"filled_shells": {"Pd 4d": {"electrons_per_atom": 9.5, "centre_eV": -2.81, "lower_mark_eV": -4.6, "upper_mark_eV": -1.2}, "Sb 5s": {"electrons_per_atom": 1.6, "centre_eV": -10.17, "lower_mark_eV": -11.5, "upper_mark_eV": -2.4}, "Sb 5p": {"electrons_per_atom": 3.4, "centre_eV": -4.48, "lower_mark_eV": -6.3, "upper_mark_eV": -0.7}}, "states_at_the_fermi_level_per_eV_per_atom": 0.43, "mean_states_per_eV_per_atom_in_ranges_from_the_fermi_level": {"−1.5 to 0 eV": 0.93, "−0.3 to 0 eV": 0.45, "0 to 0.3 eV": 0.35, "0 to 1.5 eV": 0.32}, "shares_at_the_fermi_level_percent": {"Pd 4d": 51, "Sb 5p": 22, "Sb 5s": 4, "the rest": 23}, "states_at_the_fermi_level_per_eV_per_atom_of_its_element": {"Pd 4d": 0.33, "Sb 5s": 0.1, "Sb 5p": 0.57}}, "ground_state": {"method": "r²SCAN", "program": "our DFT code", "energy_above_hull_meV_per_atom": 85, "magnetic_order": "none"}, "notes_on_the_results": {"notes": ["Within 1.5 eV of the Fermi level the density of states, per eV and atom and averaged over about 0.1 eV, is highest (1.91) at −1.35 eV. Within 1.5 eV of the Fermi level it is lowest (0.25) at the upper end of that range."]}, "run_times": {"this_property": ["Our DFT code, r²SCAN single point with density of states (6 atoms, 700 k-points, 4,332-point k-mesh for the density of states): 95 s on 16 vCPUs (Intel Xeon)."]}}